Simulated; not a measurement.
{"formula": "C41H35FeNP2", "space_group": "P1", "property": "refractive index and optical absorption", "method": {"name": "r²SCAN+rVV10 by independent particles, moved to HSE06's gap, without excitons, local fields, phonons or spin–orbit coupling", "program": "dft", "known_error": "In our tests on three crystals of molecules or rare-gas atoms the refractive index was 6 to 9% too high, partly because their relaxed cells are denser than the measured ones."}, "notes": ["The onsets rest on HSE06's gap, which is too narrow in such crystals, and leave out excitons, which lower a real edge and so take back much of that error, or reverse it. In our two tests, that gap lay 0.3 and 0.4 eV above the measured edge of absorption.", "Coordinates of k are in the reciprocal axes of the conventional cell.", "The remaining notes are on the crystal's structure and ground state.", "In a crystal of molecules, the gap in r²SCAN+rVV10 was typically 35 to 45% narrower than by G₀W₀ in our tests."], "caution": "Some of these results are doubtful; see the notes after them.", "structure": {"cell": {"a": 9.251, "b": 10.229, "c": 10.223, "alpha": 112.95, "beta": 111.93, "gamma": 98.11}, "sites": [["N", "1a", -0.0035, -0.0112, -0.0002], ["H", "1a", 0.0134, 0.2767, 0.4537], ["H", "1a", 0.0314, 0.0189, 0.2734], ["H", "1a", 0.0307, 0.7912, 0.6829], ["H", "1a", 0.0726, 0.4192, 0.099], ["H", "1a", 0.105, 0.0715, 0.4807], ["H", "1a", 0.1323, 0.6991, 0.8889], ["H", "1a", 0.1625, 0.4662, 0.4408], ["H", "1a", 0.1879, 0.6681, 0.1302], ["H", "1a", 0.1973, 0.8902, 0.4483], ["H", "1a", 0.2164, 0.3049, 0.7507], ["H", "1a", 0.2109, 0.2892, 0.2545], ["H", "1a", 0.3308, 0.7167, 0.5074], ["H", "1a", 0.3437, 0.7327, 0.811], ["H", "1a", 0.3405, 0.1945, 0.0818], ["H", "1a", 0.3533, 0.3468, 0.5422], ["H", "1a", 0.3875, 0.9673, 0.8464], ["H", "1a", 0.4059, 0.91, 0.2888], ["H", "1a", 0.4707, 0.6185, 0.6402], ["H", "1a", 0.5046, 0.4643, 0.8689], ["H", "1a", 0.4938, 0.6597, 0.2189], ["H", "1a", 0.5022, 0.8431, 0.1078], ["H", "1a", 0.5337, 0.0666, 0.6106], ["H", "1a", 0.5955, 0.1392, 0.1825], ["H", "1a", 0.6169, 0.3061, 0.649], ["H", "1a", 0.6766, 0.1253, 0.9604], ["H", "1a", 0.679, 0.666, 0.4982], ["H", "1a", 0.7027, 0.9184, 0.7395], ["H", "1a", 0.736, 0.3766, 0.9738], ["H", "1a", 0.7529, 0.6096, 0.7642], ["H", "1a", 0.7204, 0.5617, 0.2393], ["H", "1a", 0.8327, 0.1478, 0.2736], ["H", "1a", 0.8543, 0.3877, 0.2991], ["H", "1a", 0.9084, 0.7152, 0.0571], ["H", "1a", 0.9055, 0.198, 0.8265], ["H", "1a", 0.9672, 0.4795, 0.6174], ["Fe", "1a", 0.7377, 0.9387, 0.4823], ["C", "1a", 0.0141, 0.9476, 0.8853], ["C", "1a", 0.0319, 0.9066, 0.743], ["C", "1a", 0.0506, 0.4316, 0.9933], ["C", "1a", 0.0852, 0.5887, 0.8751], ["C", "1a", 0.1022, 0.5417, 0.4114], ["C", "1a", 0.1156, 0.5719, 1.0108], ["C", "1a", 0.1146, 0.0304, 0.7254], ["C", "1a", 0.1207, 0.7808, 0.4153], ["C", "1a", 0.197, 0.6822, 0.4501], ["C", "1a", 0.2808, 0.123, 0.7876], ["C", "1a", 0.3167, 0.2643, 0.7941], ["C", "1a", 0.3288, 0.2734, 0.304], ["C", "1a", 0.4137, 0.0755, 0.8496], ["C", "1a", 0.4004, 0.2178, 0.2057], ["C", "1a", 0.4073, 0.3043, 0.4633], ["C", "1a", 0.4791, 0.3544, 0.862], ["C", "1a", 0.4682, 0.7305, 0.866], ["C", "1a", 0.4795, 0.8778, 0.3736], ["C", "1a", 0.5266, 0.7468, 0.338], ["C", "1a", 0.5387, 0.6656, 0.7695], ["C", "1a", 0.5479, 0.9619, 0.5445], ["C", "1a", 0.5759, 0.1652, 0.9151], ["C", "1a", 0.5466, 0.1882, 0.2643], ["C", "1a", 0.5563, 0.2796, 0.5238], ["C", "1a", 0.5566, 0.7913, 0.0323], ["C", "1a", 0.6097, 0.3055, 0.922], ["C", "1a", 0.6228, 0.7489, 0.4854], ["C", "1a", 0.6351, 0.8824, 0.6127], ["C", "1a", 0.6265, 0.2186, 0.4243], ["C", "1a", 0.6972, 0.6602, 0.8388], ["C", "1a", 0.7156, 0.7859, 0.1027], ["C", "1a", 0.7847, 0.7194, 0.0042], ["C", "1a", 0.8544, 0.5967, 0.2991], ["C", "1a", 0.9196, 0.1658, 0.3915], ["C", "1a", 0.9275, 0.3226, 0.7039], ["C", "1a", 0.9303, 0.4981, 0.3333], ["C", "1a", 0.9562, 0.3076, 0.8405], ["C", "1a", 0.9487, 0.7398, 0.3415], ["C", "1a", 0.9524, 0.9816, 0.6376], ["C", "1a", 0.9917, 0.4647, 0.7224], ["C", "1a", 0.9962, 0.0408, 0.3688], ["P", "1a", 0.8015, 0.1583, 0.503], ["P", "1a", 0.8412, 0.8723, 0.3214]], "relaxed_in": "r²SCAN+rVV10", "starting_structure": "a measured one from the Crystallography Open Database"}, "values": {"refractive_index_at_long_wavelengths": 1.85, "electronic_permittivity": 3.43, "refractive_index_at_589_nm": 1.91, "refractive_index_at_589_nm_by_polarisation": {"at 55° from c": 1.84, "at 33° from b": 1.87, "nearly perpendicular to the bc plane": 2.03}, "birefringence_at_long_wavelengths": 0.148, "birefringence_at_589_nm": 0.198, "abbe_number": 16, "onset_of_direct_absorption_at_1_per_μm_eV": 3.41, "onset_above_band_gap_eV": 0.03, "onset_of_direct_absorption_at_10_per_μm_eV": 3.43, "direct_absorption_at_589_nm_per_μm": 0, "efficiency_of_an_ideal_solar_cell_0.5_μm_thick_by_direct_absorption_percent": 1.6}, "ground_state": {"method": "r²SCAN+rVV10", "program": "dft", "energy_above_hull_meV_per_atom": 211, "magnetic_order": "none"}, "notes_on_the_results": {"notes": ["Every transition is moved up by 0.99 eV, which makes the least direct gap 3.41 eV, as in HSE06. The band gap in HSE06 is 3.38 eV, and without phonons nothing is absorbed between the two.", "The transition across r²SCAN+rVV10's least direct gap, at the zone-boundary point k = (0.5, 0, −0.5), is weak: its Kane energy 2|p|²/m is 0.43 eV, as a mean over polarisations. The first transition at that point whose mean Kane energy is 1 eV or more lies 1.98 eV higher. But absorption is strong just above that gap, so the transition across the least direct gap doesn't describe the edge.", "Some polarisation reaches 1 per μm at 3.41 eV, and at 3.86 eV all of them do, a spread of 0.45 eV. The first polarisation lies nearly perpendicular to the bc plane and the last at 4° from c, 80° apart.", "Up to 10 eV, the mean ε₂, smoothed by 0.1 eV, has peaks of 1.2 at 3.6 eV, 6.2 at 6.0 eV and 1.8 at 8.6 eV.", "If this gap lies between the filled and the empty d levels of Fe, HSE06 may overstate it, since in pyrite it sets such levels over 1 eV farther apart than GW does (Zhang and Jiang, 2021, Front. Chem. 9, 747972). The onsets would then be too high, and the index too low.", "The remaining notes are on the crystal's structure and ground state.", "Its volume ends 7% smaller than in the measured structure from which it began. The calculation leaves out thermal and zero-point expansion."]}, "run_times": {"this_property": ["HSE06 single point with band energies (80 atoms, 12 k-points, bands at 6 k-points): 56 s on 32 vCPUs (Intel Xeon).", "r²SCAN+rVV10 single point with independent-particle optics (80 atoms, 3×3×3 k-mesh, 310 bands, k·p interpolation between the k-points): 89 s on 16 vCPUs (AMD EPYC).", "r²SCAN+rVV10 single point with independent-particle optics (80 atoms, 3×3×3 k-mesh, 1 k-point for the optics, 108 empty bands): 72 s on 16 vCPUs (AMD EPYC).", "Together these used 73 vCPU-minutes."]}}